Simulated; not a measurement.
{"formula": "CsCoHfS3", "space_group": "P2_1/m", "property": "Bader charges", "method": {"name": "r²SCAN, with Bader's analysis of the density", "program": "our DFT code", "known_error": "In our tests on over 100 crystals, our DFT code's and VASP's mean charges of an element differed by 0.01 e in the median, and by about 0.3 e at most, in perchlorates, where our DFT code's match a calculation with all the electrons."}, "notes": ["Sites are numbered by element in the order of the structure's list, and are given only where an element's atoms differ by 0.05 e or more.", "A Bader charge is not an oxidation state: in a salt it's usually smaller, and in an alloy it also counts how the atoms share the space.", "Our own script averages the atoms' charges, and gives any maximum of the density on a bond between two like atoms of a non-metal or metalloid to those atoms.", "The values leave out spin–orbit coupling.", "The remaining notes are on the crystal's structure and ground state.", "r²SCAN's large moments can open a gap in a chalcogenide or pnictide of Fe, Co or Ni that is really a metal, as FeSe is, though a real gap may also be over twice as wide.", "r²SCAN can choose the wrong magnetic order, or give one to a crystal that really has none."], "values": {"mean_charges_e": {"Cs": 0.82, "Co": 0.57, "Hf": 2.18, "S": -1.19}, "charges_of_unlike_sites_e": {"S1": -1.21, "S2": -1.26, "S3": -1.1}, "mean_basin_volumes_Å3": {"Cs": 35.5, "Co": 12.6, "Hf": 12.3, "S": 28.0}}, "structure": {"cell": {"a": 9.097, "b": 3.723, "c": 9.681, "beta": 116.1}, "sites": [["Cs", "2e", 0.2345, 0.25, 0.2561], ["Co", "2e", 0.0796, 0.25, 0.6058], ["Hf", "2e", 0.6869, 0.25, 0.1613], ["S", "2e", 0.1312, 0.25, 0.8594], ["S", "2e", 0.52, 0.25, 0.8596], ["S", "2e", 0.7962, 0.25, 0.4473]], "relaxed_in": "r²SCAN", "starting_structure": "a calculated one from the Alexandria database"}, "ground_state": {"method": "r²SCAN", "program": "our DFT code", "energy_above_hull_meV_per_atom": 0, "magnetic_order": "antiferromagnetic"}, "notes_on_the_results": {"notes": ["The remaining notes are on the crystal's structure and ground state.", "Against the structure on which the magnetic orders were first compared, the lowest one's relaxation shifts atoms by up to 0.10 Å."]}, "run_times": {"this_property": ["Our DFT code, r²SCAN single point with Bader charges (12 atoms, 140 k-points, spin-polarised): 64 s on 16 vCPUs (Intel Xeon)."]}}